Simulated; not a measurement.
{"formula": "KNaSnF6", "space_group": "P312", "property": "orbital make-up of the electronic states", "method": {"name": "r²SCAN, with Löwdin's projections of the states", "program": "our DFT code", "known_error": "In our tests on 61 crystals, our DFT code and VASP agreed within 0.05 eV on a centre and 1 point on a share nine times in ten, but another choice of orbitals often changes a share by 10 to 60% of itself, and typically moves a centre by 0.1 eV, or by 0.3 for an early metal's d and 0.7 for a metal's p."}, "notes": ["Our DFT code projects the states on free atoms' orbitals, made orthogonal by Löwdin's method, and our own script averages over energy, so counts and shares are approximate.", "A shell's centre is the mean energy of the middle 80% of its filled states, over all its element's atoms, and its marks are the means around their 10% and 90% points. Its count includes its share of the bonds, so a formally empty shell has one too.", "What a shell has below the lowest energy that is counted, as in the 2s bands of N, O and F, is left out, so its count can be short.", "Energies are from the valence-band top, and states are counted down to −12 eV, or −17 for K 3p and Sn 5s. A shell may have gaps between its marks, so its centre is a mean and needn't be a level. Weight in a distant band can pull a mark far out, and the centre too.", "The shares of the highest filled and the lowest empty state are means over any states that are degenerate with them. Those within 0.3 eV can differ, since a flatter band nearby can outweigh that state.", "These states are calculated without spin–orbit coupling, which would split Sn 5p.", "The remaining notes are on the crystal's structure and ground state.", "The gap of a halide in r²SCAN is typically 25 to 35% too narrow, by our tests."], "caution": "Some of these results are doubtful; see the notes after them.", "values": {"filled_shells": {"K 3p": {"electrons_per_atom": 6.0, "centre_eV": -8.49, "lower_mark_eV": -8.5, "upper_mark_eV": -8.5}, "Sn 5s": {"electrons_per_atom": 0.5, "centre_eV": -4.64, "lower_mark_eV": -4.7, "upper_mark_eV": -4.6}, "Sn 5p": {"electrons_per_atom": 0.7, "centre_eV": -2.39, "lower_mark_eV": -2.5, "upper_mark_eV": -1.7}, "F 2p": {"electrons_per_atom": 5.7, "centre_eV": -0.85, "lower_mark_eV": -2.7, "upper_mark_eV": -0.1}}, "shares_within_0.3_eV_of_the_valence_band_top_percent": {"F 2p": 99, "the rest": 1}, "shares_within_0.3_eV_of_the_conduction_band_bottom_percent": {"Sn 5s": 28, "F 2p": 17, "the rest": 55}, "shares_of_the_highest_filled_state_percent": {"F 2p": 99}, "shares_of_the_lowest_empty_state_percent": {"Sn 5s": 25, "F 2p": 15, "the rest": 60}}, "structure": {"cell": {"a": 5.753, "c": 5.416}, "sites": [["K", "1a", 0, 0, 0], ["Na", "1d", "1/3", "2/3", 0.5], ["Sn", "1f", "2/3", "1/3", 0.5], ["F", "6l", 0.39, 0.041, 0.7041]], "relaxed_in": "r²SCAN", "starting_structure": "a calculated one from the Alexandria database"}, "ground_state": {"method": "r²SCAN", "program": "our DFT code", "energy_above_hull_meV_per_atom": 17, "magnetic_order": "none"}, "notes_on_the_results": {"notes": ["The highest energy at which K 3p holds most of the states is −8.47 eV, and the next band begins 3.75 eV above that.", "The rest of the states lies in shells that aren't named, such as most elements' outer s, or in no orbital, as between the atoms. At the conduction-band bottom it is so large that the named shells are a poor description. Most metals' empty p shells aren't projected on, so their neighbours' counts and shares take in part of that weight.", "The remaining notes are on the crystal's structure and ground state.", "The crystal lies 17 meV per atom above another structure of this formula, a measured one (COD 1534502) in space group Pna2_1."]}, "run_times": {"this_property": ["Our DFT code, r²SCAN single point with density of states (9 atoms, 5×5×5 k-mesh, 1,210-point k-mesh for the density of states): 9 s on 16 vCPUs (Intel Xeon)."]}}